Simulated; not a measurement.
{"formula": "Bi10Mo3O24", "space_group": "C2", "property": "Pockels effect", "method": {"name": "r²SCAN perturbation theory for χ⁽²⁾, the Raman tensors, the Born charges and the vibrations at Γ, in a clamped cell at 0 K and at low optical frequency", "program": "The DFT code, with our own scripts for combining those by Veithen, Gonze and Ghosez's formula", "known_error": "In our tests on ten bulk crystals with gaps over 1.5 eV in r²SCAN, a main entry was typically 16% from the measured one and 0.6 to 1.3 times it, but three or four times off against films of AlN and GaN, and other entries were rougher."}, "notes": ["r is in Voigt's notation, with x along a, y along b and z normal to both. Symmetry gives the entries that aren't listed, and all change sign in the inverted crystal.", "Each largest value is over all polarisations of the light and directions of the field. The field's sense, which isn't given, is the one that makes r positive, and its parts' signs follow that.", "A field E changes the refractive index n by −n³rE/2.", "The electrons' and the ions' parts are given for the six largest entries only.", "Where a cation has a lone pair, as Pb, Bi and Sn can, r²SCAN can greatly overstate the polar distortion, as it did in PbTiO₃ and Sn₂P₂S₆.", "The tests that give the known error had no compound of Bi.", "The values leave out spin–orbit coupling.", "The remaining notes are on the crystal's structure and ground state.", "With spin–orbit coupling a gap in r²SCAN is usually too narrow, so it needn't be nearer the real one than the gap without."], "caution": "Some of these results are doubtful; see the notes after them.", "structure": {"cell": {"a": 23.734, "b": 5.658, "c": 8.729, "beta": 95.89}, "sites": [["Bi", "4c", 0.0367, 0.0003, 0.324], ["Bi", "4c", 0.0759, 0.5, 0.5907], ["Bi", "4c", 0.1483, 0.4789, 0.2475], ["Bi", "4c", 0.1929, 0.9182, 0.5458], ["Bi", "4c", 0.2397, 0.4764, 0.8126], ["Mo", "2a", 0, 0.5169, 0], ["Mo", "4c", 0.1265, 0.9575, 0.9251], ["O", "2b", 0, 0.2047, 0.5], ["O", "2b", 0, 0.7186, 0.5], ["O", "4c", 0.0102, 0.3472, 0.8353], ["O", "4c", 0.06, 0.6987, 0.0512], ["O", "4c", 0.0757, 0.892, 0.7666], ["O", "4c", 0.1029, 0.2669, 0.405], ["O", "4c", 0.1086, 0.1364, 0.0813], ["O", "4c", 0.1084, 0.7557, 0.4247], ["O", "4c", 0.171, 0.7153, 0.9892], ["O", "4c", 0.1757, 0.1386, 0.8372], ["O", "4c", 0.1757, 0.5725, 0.6438], ["O", "4c", 0.222, 0.7493, 0.3478], ["O", "4c", 0.2231, 0.2642, 0.313]], "relaxed_in": "r²SCAN", "starting_structure": "a calculated one from the Materials Project"}, "values": {"largest_r_pm_per_V": 1.99, "largest_n3r_pm_per_V": 23.1, "largest_n3r_over_the_permittivity_along_the_field_pm_per_V": 0.84, "of_the_largest_r": {"light_polarised": "at θ = 76° from z and φ = 65° from x", "field": "at θ = 55° from z and φ = −107° from x", "electrons_part_pm_per_V": 0.05, "ions_part_pm_per_V": 1.94, "clamped_permittivity_along_the_field": 29.3, "vibrations_that_give_most": [{"frequency_cm-1": 69, "part_pm_per_V": 0.91, "kinetic_energy": "48% on Bi, 28% on O and 24% on Mo"}]}, "of_the_largest_n3r_over_the_permittivity": {"light_polarised": "at θ = 68° from z and φ = 61° from x", "field": "at θ = 31° from z and φ = −104° from x", "refractive_index": 2.267, "r_pm_per_V": 1.89, "electrons_part_pm_per_V": 0.11, "ions_part_pm_per_V": 1.78, "clamped_permittivity_along_the_field": 26.2}, "r_pm_per_V": {"r22": 1.9, "r43": -1.19, "r12": 1.0, "r63": -0.89, "r61": 0.65, "r52": -0.47, "r32": 0.07, "r41": 0.0}, "electrons_parts_pm_per_V": {"r22": 0.0, "r43": -0.3, "r12": 0.01, "r63": 0.07, "r61": 0.01, "r52": 0.07}, "ions_parts_pm_per_V": {"r22": 1.9, "r43": -0.89, "r12": 0.99, "r63": -0.96, "r61": 0.64, "r52": -0.54}, "refractive_indices_for_light_polarised": {"at θ = 1° from z and φ = 180° from x": 2.243, "along b": 2.262, "at θ = 89° from z and φ = 0° from x": 2.296}}, "ground_state": {"method": "r²SCAN", "program": "dft", "energy_above_hull_meV_per_atom": 0, "magnetic_order": "none"}, "notes_on_the_results": {"notes": ["The electrons' response keeps r²SCAN's own gap, which is about 3.1 eV on its k-mesh, though a mesh can miss the band edges. The cell is clamped, as above its acoustic resonances, so the part that a piezoelectric strain adds is left out.", "An error of 0.06 eV/Å² in the force constants could change the largest r by up to about 0.35 pm/V.", "The product n³r is largest for about the same light and field as r.", "An error of 0.06 eV/Å² in the force constants could change the r in the largest n³r over the permittivity by up to about 0.30 pm/V.", "The remaining notes are on the crystal's structure and ground state.", "The ground state's band edges weren't searched for again with spin–orbit coupling, so its gap with that may be too wide.", "Without spin–orbit coupling, a wide gap in r²SCAN of an oxide of Bi is typically within about 10% of the measured edge of absorption."]}, "run_times": {"this_property": ["r²SCAN DFPT Raman tensors and χ⁽²⁾ with their ground state (37 atoms, 6 k-points, 36-point k-mesh for the density and further k-points of its own for the field's response): 9.3 min on 16 vCPUs (AMD EPYC).", "r²SCAN DFPT Γ-point phonons, permittivity and Born charges with their ground state (37 atoms, 25 k-points, further k-points of its own for the field's response): 4.8 min on 16 vCPUs (AMD EPYC).", "r²SCAN DFPT Γ-point phonons with their ground state (37 atoms, 80 k-points): 26 min on 16 vCPUs (AMD EPYC).", "Together these used 11 vCPU-hours."]}}